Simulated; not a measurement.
{"formula": "Zr10Bi7", "space_group": "P-31m", "property": "optical response and colour of a metal", "method": {"name": "r²SCAN", "program": "dft", "known_error": "In our tests on 21 metals, its reflectance near 633 nm missed the measured one by 4 percentage points in the median, but by 19 to 28 in copper, TiN and AuAl₂, and in an earlier test by 38 in VN."}, "notes": ["The spectrum is that of independent particles, without local fields or spin–orbit coupling. The free electrons' damping isn't calculated, but taken as 0.1 eV. The transitions between bands are smeared by 0.1 eV, and their lifetimes, which would smooth peaks and dips, are left out.", "A reflectance is a flat surface's at normal incidence, and the colour is that of its mirror reflection in daylight. They and ε are means over polarisations. The film is free-standing and has that mean ε, and the sunlight is AM1.5G. The sphere is far smaller than the wavelength, and a value for a range is a mean over photon energy.", "The lowest plasmon is taken as the first energy at which ε₁ rises through zero with an ε₂ under 2, or under 5 if that zero is sharp. The strongest peak of energy loss can lie far higher. Over 8 eV ε₁ often grazes zero, so the plasmon can be many eV wide, and another zero could have counted. Its energy hasn't been tested against measurement."], "values": {"unscreened_plasma_energy_of_free_electrons_eV": 2.11, "least_unscreened_plasma_energy_over_polarisations_eV": 1.94, "polarisation_of_plasmon_and_onset": "along c", "lowest_plasmon_eV": 16.96, "interband_onset_eV": null, "reflectance_percent": {"450 nm": 44, "550 nm": 48, "633 nm": 52, "650 nm": 54}, "permittivity_at_633_nm": {"ε1": -0.33, "ε2": 18}, "interband_ε2": {"0.5 eV": 67, "0.75 eV": 46, "1 eV": 38, "1.25 eV": 31, "1.5 eV": 27, "2 eV": 17, "3 eV": 13, "5 eV": 15}, "plasmonic_quality_−ε1/ε2_at_633_nm": 0.02, "colour_CIELAB": {"L*": 75, "a*": 2, "b*": 4, "C*": 5}, "sunlight_absorbed_by_an_opaque_piece_percent": 46, "daylight_through_a_10_nm_film_percent": 28, "width_of_hyperbolic_range_eV": 0.0, "absorption_of_a_small_sphere_in_water_um2_per_um3": {"400 to 700 nm": 15, "700 to 1350 nm": 5.0}, "mean_interband_ε2_from_800_to_2500_nm": 39}, "structure": {"cell": {"a": 8.816, "c": 6.011}, "sites": [["Zr", "2c", "1/3", "2/3", 0], ["Zr", "2d", "1/3", "2/3", 0.5], ["Zr", "6k", 0.2665, 0, 0.2836], ["Bi", "1a", 0, 0, 0], ["Bi", "6k", 0.3869, 0, 0.7585]], "relaxed_in": "r²SCAN", "starting_structure": "a guess, made by putting other elements into another crystal's structure, and relaxing or resizing it with learned potentials"}, "ground_state": {"method": "r²SCAN", "program": "dft", "energy_above_hull_meV_per_atom": 0, "magnetic_order": "none"}, "notes_on_the_results": {"notes": ["The free electrons' plasma energy is 2.11 eV (1.9 across c and 2.4 along c). The plasmon is given for light polarised along c, where the crystal conducts best. That polarisation's ε₁ first rises through zero at 1.01 eV, but with an ε₂ of 42 that is too damped to count as a plasmon. The lowest zero that is sharp, or has little loss, is the plasmon at 16.96 eV.", "Up to 8 eV, the mean ε₂ of the transitions between bands has a local peak of 15 at 4.9 eV. For light polarised along c, the ε₂ of the transitions between bands is already over 1 at 0.3 eV, the lowest energy that is looked at, so no onset is given. A clear window, in which it stays under 1 just above the plasmon, is looked for only where the plasmon lies under 5 eV.", "At 633 nm, by axis, ε is −0.97 + 17i across c and 0.95 + 19i along c.", "The absorption of a small sphere of it in water has no strong, clear peak between 0.5 and 5 eV, but rises to 35 μm² per μm³ by 5 eV. The sphere's plasmon needs ε₁ near −3.5 and a small ε₂.", "From 1.29 eV to 1.83 eV, ε₁ is negative for one polarisation and positive for another, and that is the widest of several such stretches. But to count as hyperbolic it has to be larger in size than ε₂ in both, and no such range is 0.05 eV wide. Within that stretch it comes nearest at 1.43 eV, where ε is 3.3 + 27i across c and −4.0 + 32i along c."]}, "run_times": {"this_property": ["r²SCAN single point with independent-particle optics (17 atoms, 175 k-points, 277 bands, k·p interpolation between the k-points): 3.5 min on 4 vCPUs (AMD EPYC)."]}}